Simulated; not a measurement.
{"formula": "Zn2Ge2AsP3", "space_group": "C2", "property": "surface energy and band edges", "of": {"face": "(1 0 0)", "terminations": ["ZnGe, with 2 P at 1.33 Å beneath it as cut", "AsP, with ZnGe at 1.38 Å beneath it as cut"]}, "method": {"name": "r²SCAN on a slab", "program": "dft"}, "notes": ["The cut breaks 3.3 Ge–As (2.42 Å), 3.3 Ge–P (2.34 Å), 3.3 Zn–As (2.44 Å) and 3.3 Zn–P (2.35 Å) bonds per nm², for the two new faces together.", "The slab's two sides differ, so its energy and stress are their means, and any pair of numbers is in the order of the terminations.", "The slab is bare and stoichiometric. A learned potential (PET-OMat) chose its cut.", "The remaining notes are on the crystal's structure and ground state.", "The gap in r²SCAN is typically 20 to 30% too narrow, by our tests."], "caution": "Some of these results are doubtful; see the notes after them.", "structure": {"cell": {"a": 12.142, "b": 5.493, "c": 5.511, "beta": 116.76}, "sites": [["Zn", "4c", 0.1291, 0, 0.8699], ["Ge", "4c", 0.1263, 0.5134, 0.381], ["As", "2a", 0, 0.2564, 0], ["P", "2b", 0, 0.7553, 0.5], ["P", "4c", 0.2501, 0.2594, 0.7441]], "relaxed_in": "r²SCAN", "starting_structure": "a calculated one from the Open Quantum Materials Database", "slab": {"atoms": 32, "thickness_A": 21.7, "surface_cell": {"a": 5.49, "b": 5.51, "gamma": 90.0}}}, "values": {"mean_surface_energy_J_per_m2": null, "ionisation_energy_eV": null, "electron_affinity_eV": null}, "ground_state": {"method": "r²SCAN", "program": "dft", "energy_above_hull_meV_per_atom": 4, "magnetic_order": "none"}, "notes_on_the_results": {"notes": ["As cut, the slab has an electric field inside, from a polar cut or from charge that passes between its sides, and it wasn't relaxed. Another termination of this face needn't have one. Such a field tilts a slab's levels, and makes its energy depend on its thickness. So its figures are unreliable, and none is given as a value."], "on_the_method": {"known_error": "None applies, since it gives no value."}}, "run_times": {"this_property": ["The learned potential PET-OMat, first guess at the structure, which DFT may not use (8 atoms): 8 s on 4 vCPUs (Intel Xeon).", "The learned potential PET-OMat, screening and relaxations of candidate slabs, 3 runs (at most 128 atoms): from 65 s (1 face) to 4.4 min (15 faces) on 16 vCPUs (AMD EPYC), summing to 6.6 min.", "r²SCAN single point, 33 runs: from 16 s (48 atoms, 6 k-points, cell with vacuum) to 9.6 min (80 atoms, 54 k-points, cell with vacuum) on 16 vCPUs (Intel Xeon), summing to 52 min.", "r²SCAN single point, 14 runs: from 10 s (8 atoms, 80 k-points) to 2.8 min (48 atoms, 18 k-points, cell with vacuum) on 4 vCPUs (Intel Xeon), summing to 11 min.", "r²SCAN relaxation in a fixed cell, 4 runs (cell with vacuum): from 65 s (24 atoms, 9 k-points, 5 steps) to 3.5 min (48 atoms, 6 k-points, 7 steps) on 4 vCPUs, summing to 6.8 min.", "r²SCAN relaxation in a fixed cell, 11 runs (cell with vacuum): from 30 s (24 atoms, 9 k-points, 7 steps) to 3.8 min (80 atoms, 12 k-points, 7 steps) on 16 vCPUs (Intel Xeon), summing to 19 min.", "r²SCAN single point with band energies, 6 runs (cell with vacuum): from 99 s (40 atoms, 25 k-points, bands at 20 k-points) to 6.0 min (64 atoms, 18 k-points, bands at 22 k-points) on 16 vCPUs (Intel Xeon), summing to 20 min.", "r²SCAN single point with band energies, 2 runs (8 atoms, bands at 1 k-point): 9 s (50 k-points) and 14 s (5×5×5 k-mesh) on 4 vCPUs (Intel Xeon).", "HSE06 single point with band energies (8 atoms, 5×5×5 k-mesh, bands at 4 k-points): 49 s on 16 vCPUs (Intel Xeon).", "HSE06 single point, 7 runs (cell with vacuum): from 82 s (24 atoms, 9 k-points) to 7.5 min (48 atoms, 6 k-points) on 16 vCPUs (Intel Xeon), summing to 23 min.", "Together these used 33 vCPU-hours.", "These runs were for 8 cuts of its faces together."]}}